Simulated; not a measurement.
{"conductor": "RuAl (CsCl type)", "boundary": "Σ9 (221)[1-10] symmetric tilt boundary", "disorientation_deg": 38.9, "guest": "Ti in place of Al", "series": ["The resistance that guests add to the Σ9 (221)[1-10] symmetric tilt boundary of RuAl (CsCl type)", "The resistance that Ti adds to conductors' grain boundaries"], "method": "Landauer transmission at zero bias between two semi-infinite perfect crystals, from plane-wave PAW DFT in our DFT code, in r²SCAN, PBEsol and LAK (the meta-GGA of Lebeda, Aschebrock and Kümmel), all on one structure. The junction's potential comes from a slab of 97 atoms, with about 15 Å or more of each crystal, k-points that span 38 Å or more, a Gaussian smearing of 0.1 eV and no search for lower electronic states. Each crystal's potential comes from a bulk run of its own. The plane waves fade out smoothly around 450 eV in r²SCAN, 360 eV in PBEsol and 570 eV in LAK. The conductance per area, G, is averaged over the electrons' energies at 300 K, with the atoms at rest, and is summed over 802 inequivalent k-points in r²SCAN, which the program refined. With G₁ and G₂ the perfect crystals' ballistic conductances, the specific resistance is 1/G − (1/G₁ + 1/G₂)/2, a formula that takes the arriving electrons' directions to be randomised. 1 fΩ m² is 10⁻¹⁵ Ω m². Those sizes and methods are of the cell with 3.75 guests per nm². The clean boundary has the same cutoffs, in its own repeat.", "structure_found_by": "The clean boundary is flat, ordered and at 0 K. 1,009 trials on interatomic potentials, ranked by the learned potential PET-MAD, proposed its forms, at the crystal's own composition. r²SCAN relaxed the best in a periodic bicrystal, whose boundaries are about 12 Å apart, and this is the lowest that ended soundly, or the simplest that ties with it. It was then set between two perfect crystals at r²SCAN's lattice, which were held at the offset of that bicrystal's grains, and r²SCAN relaxed the 19 Å between them again, in a slab with about 7 Å or more of each. At 1.25 guests per nm², a learned potential proposed the guest's sites, r²SCAN relaxed 5 of them, and the lowest sound one was taken. Each denser cell starts from that site in a smaller repeat, with no new search, so it needn't be the lowest form at its coverage, and whether it would form wasn't calculated. Every cell was relaxed as a bicrystal with guests at one of its two boundaries, whose grains could part and slide, and then between perfect crystals as the clean one was. The guests are an ordered array, and not a random one. The dilute guest had no moment over 0.1 μB, so no cell has spin.", "tests": "On 15 ordered grain boundaries in 11 conductors, 25 Å of each crystal in the slab changed the resistance by at most 0.5%. Relaxing a region about 10 Å thicker around each of those boundaries changed its resistance by at most 2%. As a second code, SIESTA with TBtrans repeated 200 of our smaller ordered boundaries in PBEsol, on the same structures and by the same formula. Of those, 95 had a guest, and 183 were drawn at random. It gave no result on 2 more. Our DFT code's whole resistance differed from SIESTA's by a median 1.3%, and by at most 20%. In seven null tests, in which the guest was the host's own atom in a shaken supercell, the resistance came within 1.5% of the clean boundary's, and our margin for a real change is twice that. Without the refined run, what the guests add in the main method moved by a median 0.2% of the clean boundary's resistance, and by at most 3%, in 51 cells of 19 cases. A null test at copper's coherent twin was then 3.6% off, so without that run the margin is 7% at a boundary that reflects under a tenth.", "lab_check": "We found no usable measurement of what a known amount of an impurity adds to a boundary's resistance. On elemental metals' clean boundaries this method missed its lab check, as in earlier studies, since real polycrystals resisted up to several times as much.", "the_dilute_site": {"about": "In r²SCAN, PBEsol and RPBE, on r²SCAN's structures, scaled to each method's lattice, at a fixed length and at 0 K. A negative energy favours the boundary over the guest's lowest such site in the bulk. In 20 tests, twice the area moved such an energy by about 0.04 eV on average (3 to 6% of the mean size), and by 0.2 eV at most. The lab check above isn't of these energies.", "sort": "in place of Al", "distance_from_the_boundary's_plane_A": 0.11, "segregation_energy_eV": {"r²SCAN": 0.05, "PBEsol": 0.06, "RPBE": 0.05}}, "by_coverage": [{"guests_per_nm2": 1.25, "guests'_spacing_along_their_rows_and_between_those_A": [8.9, 8.9], "doubts": ["Some of these results are doubtful; see the notes after them."], "results": {"r²SCAN": {"specific_resistance_fOhm_m2": 0.934, "conductance_per_fOhm_m2": 0.6025, "perfect_crystal's_ballistic_conductance_per_fOhm_m2": 1.38, "percent_of_channels_reflected": 56.3, "program's_estimate_of_the_k_sum's_error_in_the_conductance_percent": 0.8}, "PBEsol": {"specific_resistance_fOhm_m2": 0.907, "conductance_per_fOhm_m2": 0.6124, "perfect_crystal's_ballistic_conductance_per_fOhm_m2": 1.38, "percent_of_channels_reflected": 55.5, "program's_estimate_of_the_k_sum's_error_in_the_conductance_percent": 0.8}, "LAK": {"specific_resistance_fOhm_m2": 0.976, "conductance_per_fOhm_m2": 0.5873, "perfect_crystal's_ballistic_conductance_per_fOhm_m2": 1.38, "percent_of_channels_reflected": 57.3, "program's_estimate_of_the_k_sum's_error_in_the_conductance_percent": 0.8}}, "clean_boundary's_specific_resistance_fOhm_m2": {"r²SCAN": 0.85, "PBEsol": 0.819, "LAK": 0.901}, "added_resistance_fOhm_m2": {"r²SCAN": 0.084, "PBEsol": 0.088, "LAK": 0.076}, "added_as_percent_of_the_clean": {"r²SCAN": 10, "PBEsol": 11, "LAK": 8}, "agreement": "All 3 methods with a value have it raise the resistance, by 8% to 11%.", "in_r²SCAN": {"guest's_neighbours_within_1.25_times_its_shortest_bonds_A": {"Ru": [2.51, 2.51, 2.79, 2.79, 2.79, 2.79, 3.01, 3.01, 3.05, 3.06], "Al": [2.92]}, "widening_over_the_clean_boundary_A": 0.01, "grains'_slide_from_the_start_A": 0.0, "largest_change_in_a_distance_under_3.5_A_from_the_start_A": 0.09, "guest's_Bader_charge_e": 1.49}, "notes_on_the_results": {"doubts": ["In r²SCAN and PBEsol and LAK this cell or the clean one lacks the second, refined self-consistent run, so their difference is less sure."]}}, {"guests_per_nm2": 3.75, "guests'_spacing_along_their_rows_and_between_those_A": [4.2, 6.3], "doubts": ["Some of these results are doubtful; see the notes after them."], "results": {"r²SCAN": {"specific_resistance_fOhm_m2": 1.02, "conductance_per_fOhm_m2": 0.5714, "perfect_crystal's_ballistic_conductance_per_fOhm_m2": 1.38, "percent_of_channels_reflected": 58.5, "program's_estimate_of_the_k_sum's_error_in_the_conductance_percent": 0.8}, "PBEsol": {"specific_resistance_fOhm_m2": 1.0, "conductance_per_fOhm_m2": 0.5787, "perfect_crystal's_ballistic_conductance_per_fOhm_m2": 1.38, "percent_of_channels_reflected": 58.1, "program's_estimate_of_the_k_sum's_error_in_the_conductance_percent": 0.7}, "LAK": {"specific_resistance_fOhm_m2": 1.05, "conductance_per_fOhm_m2": 0.5636, "perfect_crystal's_ballistic_conductance_per_fOhm_m2": 1.38, "percent_of_channels_reflected": 59.1, "program's_estimate_of_the_k_sum's_error_in_the_conductance_percent": 0.7}}, "clean_boundary's_specific_resistance_fOhm_m2": {"r²SCAN": 0.85, "PBEsol": 0.819, "LAK": 0.901}, "added_resistance_fOhm_m2": {"r²SCAN": 0.174, "PBEsol": 0.184, "LAK": 0.147}, "added_as_percent_of_the_clean": {"r²SCAN": 21, "PBEsol": 22, "LAK": 16}, "agreement": "All 3 methods with a value have it raise the resistance, by 16% to 22%.", "in_r²SCAN": {"guest's_neighbours_within_1.25_times_its_shortest_bonds_A": {"Ru": [2.54, 2.54, 2.76, 2.76, 2.77, 2.77, 3.02, 3.03, 3.06, 3.06], "Al": [2.93]}, "widening_over_the_clean_boundary_A": 0.04, "grains'_slide_from_the_start_A": 0.0, "largest_change_in_a_distance_under_3.5_A_from_the_start_A": 0.1, "guest's_Bader_charge_e": 1.49}, "notes_on_the_results": {"doubts": ["In r²SCAN and PBEsol and LAK this cell or the clean one lacks the second, refined self-consistent run, so their difference is less sure."]}}], "the_boundary": {"about": "In r²SCAN, for the clean boundary in the periodic bicrystal. A bond joins unlike atoms within 3.23 Å. An atom is disturbed if its neighbours lie, as a root mean square, over a tenth of the shortest bond from their places in either grain.", "lattice_constants_A": [2.983, 2.983, 2.983], "energy_J_m2": 1.582, "excess_volume_A3_per_A2": 0.28, "repeat's_area_A2": 26.7, "the_boundary's_plane_is": "a mirror", "disturbed_atoms_per_nm2": 41.2, "net_bonds_missing_per_nm2": 7.5, "shortest_distances_A": {"bicrystal": {"Al–Al": 2.75, "Al–Ru": 2.34, "Ru–Ru": 2.53}, "bulk": {"Al–Al": 2.98, "Al–Ru": 2.58, "Ru–Ru": 2.98}}}, "structure_at_3.75_guests_per_nm2": {"guest's_place_among_the_atoms_between_counted_from_0": 19, "repeat_in_the_plane_A": [[4.2186, 0.0, 0.0], [2.1093, 6.328, 0.0]], "lower_crystal": {"fills_the_heights_below_A": 2.878, "vectors_A": [[4.2186, 0.0, 0.0], [-2.1093, 6.328, 0.0], [0.0, -2.8124, 0.9943]], "atoms_A": [["Ru", 2.109, 0.004, 6.109], ["Al", 2.109, -0.699, 8.595]]}, "atoms_between_A": [["Ru", 4.219, 2.117, 3.122], ["Al", 2.11, 0.712, 3.616], ["Ru", 2.11, 5.63, 4.126], ["Al", 4.219, 4.22, 4.628], ["Ru", 2.11, 2.826, 5.112], ["Al", 4.219, 1.423, 5.61], ["Ru", 2.11, 0.008, 6.084], ["Al", 2.11, 4.912, 6.647], ["Ru", 4.22, 3.524, 7.121], ["Al", 2.11, 2.134, 7.581], ["Ru", 4.22, 0.707, 8.08], ["Al", 4.22, 5.657, 8.523], ["Ru", 2.111, 4.203, 9.243], ["Al", 4.22, 2.737, 9.589], ["Ru", 2.111, 1.44, 10.058], ["Al", 4.22, 0.037, 10.539], ["Ru", 4.22, 4.813, 10.969], ["Al", 2.111, 0.614, 12.231], ["Ru", 4.22, 2.133, 12.232], ["Ti", 2.111, 3.548, 12.235], ["Ru", 4.22, 4.814, 13.494], ["Al", 4.22, 0.038, 13.925], ["Ru", 2.111, 1.441, 14.404], ["Al", 4.22, 2.738, 14.874], ["Ru", 2.111, 4.204, 15.221], ["Al", 4.22, 5.658, 15.941], ["Ru", 4.22, 0.708, 16.383], ["Al", 2.11, 2.135, 16.882], ["Ru", 4.22, 3.525, 17.343], ["Al", 2.11, 4.913, 17.817], ["Ru", 2.11, 0.009, 18.379], ["Al", 4.219, 1.424, 18.853], ["Ru", 2.11, 2.827, 19.351], ["Al", 4.219, 4.221, 19.835], ["Ru", 2.11, 5.631, 20.337], ["Al", 2.11, 0.714, 20.847], ["Ru", 4.219, 2.118, 21.341]], "upper_crystal": {"fills_the_heights_above_A": 21.585, "vectors_A": [[-4.2186, 0.0, 0.0], [2.1093, -6.328, 0.0], [0.0, 2.8124, 0.9943]], "atoms_A": [["Ru", 2.109, 0.005, 18.354], ["Al", 2.109, 0.708, 20.84]]}}, "notes_on_the_results": {"doubts": ["In r²SCAN the guest hardly binds to this boundary, if at all, so it wouldn't gather there. Its site lies 0.1 Å from the plane."]}, "run_times": ["r²SCAN relaxation between two leads, in our DFT code (65 atoms): 10 s on one H200.", "r²SCAN relaxation of a bicrystal and its third vector, in our DFT code (144 atoms): 21 s on one H100.", "r²SCAN relaxation of a bicrystal and its third vector, in our DFT code (144 atoms): 50 s on 32 vCPUs (AMD EPYC 9755).", "r²SCAN relaxation between two leads, in our DFT code, 2 runs (65 to 195 atoms): 16 to 23 s each on one H100.", "r²SCAN transmission in our DFT code, 2 runs (97 to 291 atoms): 88 to 380 s each on one H100.", "PBEsol transmission in our DFT code, 2 runs (97 to 291 atoms): 73 to 353 s each on one H100.", "LAK transmission in our DFT code, 2 runs (97 to 291 atoms): 89 to 414 s each on one H100.", "r²SCAN transmission in our DFT code (97 atoms): 387 s on 32 vCPUs (Intel Xeon).", "PBEsol transmission in our DFT code (97 atoms): 504 s on 32 vCPUs (AMD EPYC 9755).", "LAK transmission in our DFT code (97 atoms): 640 s on 32 vCPUs (AMD EPYC 9755).", "r²SCAN relaxation of a bicrystal and its third vector, in our DFT code, 2 runs (48 atoms): 22 to 82 s each on 16 vCPUs (Intel Xeon 6975P-C)."]}